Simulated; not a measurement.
{"formula": "Cs3Er2Br9", "space_group": "R-3c", "property": "electronic permittivity and Born charges", "method": {"name": "HSE06 perturbation theory, with the ions held, on the structure from r²SCAN+rVV10", "program": "our DFT code", "known_error": "In our tests of HSE06 on 19 crystals without moments, the electronic permittivity was typically 2% from the measured one, and at worst 35% too low, but no tested crystal had 4f in the core."}, "notes": ["The indices and the reflectance, at normal incidence, hold well below the gap and above the vibrations, and the polarisability is by Clausius and Mossotti's relation. A single permittivity is a mean over directions, and the single index and the reflectance follow from the mean electronic permittivity. The principal indices are listed lowest first, and the birefringence is their spread.", "Tensors have x along a and y in the plane of a and b, and a Born tensor is that of the atom at its site's listed position, with a row for each direction of the field. An element's sites are numbered in the structure's order.", "The structure's stability wasn't tested in HSE06.", "The remaining notes are on the crystal's structure and ground state.", "Er is calculated as trivalent, with its 4f electrons held in the core, so their moment and levels are left out. Its PAW file is pslibrary's, regenerated with an added f projector that was set by agreement with VASP.", "The gap in r²SCAN+rVV10 is usually too narrow, but the 4f levels that are left out, above all Pr's and Tb's, can really lie inside a wide gap, and make the real one narrower still."], "caution": "Some of these results are doubtful; see the notes after them.", "values": {"electronic_permittivity": 3.08, "refractive_index": 1.75, "principal_refractive_indices": [1.753, 1.755, 1.755], "birefringence": 0.002, "reflectance_below_the_gap": 0.075, "electronic_polarisability_Å3_per_formula_unit": 48.6, "electronic_permittivity_tensor": [[3.08, 0, 0], [0, 3.08, 0], [0, 0, 3.07]], "born_charges_e": [{"site": "Cs", "mean": 1.39, "tensor": [[1.41, 0, 0], [0, 1.42, 0.02], [0, -0.03, 1.35]]}, {"site": "Er", "mean": 3.2, "tensor": [[3.11, -0.01, 0], [0.01, 3.11, 0], [0, 0, 3.38]]}, {"site": "Br1", "mean": -1.18, "tensor": [[-1.41, 0, 0], [0, -0.7, 0], [0, 0, -1.44]]}, {"site": "Br2", "mean": -1.17, "tensor": [[-0.99, 0.32, 0.22], [0.31, -1.44, -0.41], [0.27, -0.51, -1.08]]}]}, "structure": {"cell": {"a": 13.442, "c": 19.081}, "sites": [["Cs", "18e", 0.3384, 0, 0.25], ["Er", "12c", 0, 0, 0.1501], ["Br", "18e", 0.8413, 0, 0.25], ["Br", "36f", 0.0058, 0.1786, 0.415]], "relaxed_in": "r²SCAN+rVV10", "starting_structure": "a measured one from the Crystallography Open Database"}, "ground_state": {"method": "r²SCAN+rVV10", "program": "our DFT code", "energy_above_hull_meV_per_atom": 0, "magnetic_order_without_4f_moments": "none"}, "notes_on_the_results": {"notes": ["The field's k-mesh was a little too coarse. So HSE06's response is corrected by two thirds of the change that r²SCAN shows from that mesh to a converged one, since HSE06's electronic permittivity changed by about that share in our tests. Uncorrected, the mean electronic permittivity is 3.06.", "The remaining notes are on the crystal's structure and ground state.", "Learned potentials relaxed some other structures of this formula and put them higher, and DFT didn't calculate them, so one may still be lower."]}, "run_times": {"this_property": ["Our DFT code, HSE06 single point (28 atoms, 4 k-points): 2.3 min on 16 vCPUs (AMD EPYC).", "Our DFT code, HSE06 DFPT permittivity and Born charges with their ground state (28 atoms, 4 k-points): 11 min on 32 vCPUs (AMD EPYC).", "Our DFT code, r²SCAN DFPT permittivity and Born charges with their ground state, 2 runs (28 atoms): 87 s (4 k-points) and 4.5 min (3×3×3 k-mesh) on 16 vCPUs.", "Together these used 8.2 vCPU-hours."]}}